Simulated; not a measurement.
{"formula": "Rb4Al2S5", "space_group": "Pna2_1", "property": "infrared spectrum", "method": {"name": "r²SCAN+rVV10, from the harmonic vibrations at Γ and the Born charges, with the response to a field in r²SCAN", "program": "dft", "known_error": "In our tests of r²SCAN on 200 measured infrared and Raman lines of 41 crystals, half of the frequencies were within 1.6% and nine in ten within 7%, soft ones worst, but no intensity was compared with a measurement."}, "notes": ["By symmetry, the optical modes are 33A2, seen in Raman spectra alone; and 32A1 + 32B1 + 32B2, seen in both Raman and infrared spectra.", "Only a few kinds of bond are examined in naming a mode's motion, so it may also stretch others.", "The lines are at their harmonic, transverse frequencies. Stability away from Γ wasn't calculated. Intensities are areas, averaged over directions and for a mole of the formula as it's written. A relative one has the largest as 100, and is null where symmetry forbids the line. Brackets give the direction of the field that is absorbed. Only the main shares of the kinetic energy are given.", "The remaining notes are on the crystal's structure and ground state.", "The gap in r²SCAN+rVV10 is typically 20 to 30% too narrow, by our tests."], "values": {"infrared_active_lines": 96, "strongest_line_cm-1": 472, "its_intensity_km_per_mol": 906, "total_intensity_km_per_mol": 2948, "highest_polar_longitudinal_frequency_cm-1": 519, "lines": [{"frequency_cm-1": 29, "symmetry": "B1 (∥ a)", "relative_intensity": 0, "raman_active": true, "kinetic_energy": "Rb 82%, S 17%"}, {"frequency_cm-1": 33, "symmetry": "A1 (∥ c)", "relative_intensity": 0, "raman_active": true, "kinetic_energy": "Rb 81%, S 17%"}, {"frequency_cm-1": 34, "symmetry": "B2 (∥ b)", "relative_intensity": 0, "raman_active": true, "kinetic_energy": "Rb 77%, S 20%"}, {"frequency_cm-1": 37, "symmetry": "A2", "relative_intensity": null, "raman_active": true, "kinetic_energy": "Rb 91%"}, {"frequency_cm-1": 38, "symmetry": "A2", "relative_intensity": null, "raman_active": true, "kinetic_energy": "Rb 85%"}, {"frequency_cm-1": 40, "symmetry": "B1 (∥ a)", "relative_intensity": 0, "raman_active": true, "kinetic_energy": "Rb 72%, S 21%"}, {"frequency_cm-1": 44, "symmetry": "A1 (∥ c)", "relative_intensity": 0, "raman_active": true, "kinetic_energy": "Rb 93%"}, {"frequency_cm-1": 44, "symmetry": "B2 (∥ b)", "relative_intensity": 0, "raman_active": true, "kinetic_energy": "Rb 96%"}, {"frequency_cm-1": 48, "symmetry": "A1 (∥ c)", "relative_intensity": 0, "raman_active": true, "kinetic_energy": "Rb 87%"}, {"frequency_cm-1": 49, "symmetry": "B1 (∥ a)", "relative_intensity": 1, "raman_active": true, "kinetic_energy": "Rb 84%"}, {"frequency_cm-1": 50, "symmetry": "A2", "relative_intensity": null, "raman_active": true, "kinetic_energy": "Rb 94%"}, {"frequency_cm-1": 52, "symmetry": "B2 (∥ b)", "relative_intensity": 0, "raman_active": true, "kinetic_energy": "Rb 95%"}, {"frequency_cm-1": 56, "symmetry": "A2", "relative_intensity": null, "raman_active": true, "kinetic_energy": "Rb 91%"}, {"frequency_cm-1": 56, "symmetry": "B1 (∥ a)", "relative_intensity": 0, "raman_active": true, "kinetic_energy": "Rb 82%"}, {"frequency_cm-1": 56, "symmetry": "A1 (∥ c)", "relative_intensity": 0, "raman_active": true, "kinetic_energy": "Rb 74%, S 21%"}, {"frequency_cm-1": 60, "symmetry": "A2", "relative_intensity": null, "raman_active": true, "kinetic_energy": "Rb 82%, S 16%"}, {"frequency_cm-1": 60, "symmetry": "B1 (∥ a)", "relative_intensity": 0, "raman_active": true, "kinetic_energy": "Rb 76%, S 20%"}, {"frequency_cm-1": 61, "symmetry": "B2 (∥ b)", "relative_intensity": 0, "raman_active": true, "kinetic_energy": "Rb 84%"}, {"frequency_cm-1": 61, "symmetry": "A1 (∥ c)", "relative_intensity": 0, "raman_active": true, "kinetic_energy": "Rb 86%"}, {"frequency_cm-1": 63, "symmetry": "A1 (∥ c)", "relative_intensity": 0, "raman_active": true, "kinetic_energy": "Rb 82%"}, {"frequency_cm-1": 65, "symmetry": "B2 (∥ b)", "relative_intensity": 0, "raman_active": true, "kinetic_energy": "Rb 96%"}, {"frequency_cm-1": 65, "symmetry": "B1 (∥ a)", "relative_intensity": 0, "raman_active": true, "kinetic_energy": "Rb 88%"}, {"frequency_cm-1": 66, "symmetry": "A2", "relative_intensity": null, "raman_active": true, "kinetic_energy": "Rb 88%"}, {"frequency_cm-1": 68, "symmetry": "A1 (∥ c)", "relative_intensity": 0, "raman_active": true, "kinetic_energy": "Rb 77%, S 19%"}, {"frequency_cm-1": 69, "symmetry": "A2", "relative_intensity": null, "raman_active": true, "kinetic_energy": "Rb 86%"}, {"frequency_cm-1": 71, "symmetry": "B1 (∥ a)", "relative_intensity": 0, "raman_active": true, "kinetic_energy": "Rb 75%, S 21%"}, {"frequency_cm-1": 71, "symmetry": "B2 (∥ b)", "relative_intensity": 0, "raman_active": true, "kinetic_energy": "Rb 77%, S 20%"}, {"frequency_cm-1": 73, "symmetry": "A1 (∥ c)", "relative_intensity": 0, "raman_active": true, "kinetic_energy": "Rb 87%"}, {"frequency_cm-1": 74, "symmetry": "A2", "relative_intensity": null, "raman_active": true, "kinetic_energy": "Rb 93%"}, {"frequency_cm-1": 75, "symmetry": "B2 (∥ b)", "relative_intensity": 0, "raman_active": true, "kinetic_energy": "Rb 77%, S 17%"}, {"frequency_cm-1": 78, "symmetry": "B1 (∥ a)", "relative_intensity": 0, "raman_active": true, "kinetic_energy": "Rb 91%"}, {"frequency_cm-1": 79, "symmetry": "A2", "relative_intensity": null, "raman_active": true, "kinetic_energy": "Rb 80%, S 16%"}, {"frequency_cm-1": 79, "symmetry": "A1 (∥ c)", "relative_intensity": 0, "raman_active": true, "kinetic_energy": "Rb 83%"}, {"frequency_cm-1": 80, "symmetry": "B2 (∥ b)", "relative_intensity": 0, "raman_active": true, "kinetic_energy": "Rb 90%"}, {"frequency_cm-1": 81, "symmetry": "B1 (∥ a)", "relative_intensity": 0, "raman_active": true, "kinetic_energy": "Rb 88%"}, {"frequency_cm-1": 83, "symmetry": "B1 (∥ a)", "relative_intensity": 0, "raman_active": true, "kinetic_energy": "Rb 88%"}, {"frequency_cm-1": 84, "symmetry": "A1 (∥ c)", "relative_intensity": 0, "raman_active": true, "kinetic_energy": "Rb 80%, S 16%"}, {"frequency_cm-1": 84, "symmetry": "B2 (∥ b)", "relative_intensity": 2, "raman_active": true, "kinetic_energy": "Rb 86%"}, {"frequency_cm-1": 84, "symmetry": "A2", "relative_intensity": null, "raman_active": true, "kinetic_energy": "Rb 96%"}, {"frequency_cm-1": 85, "symmetry": "B2 (∥ b)", "relative_intensity": 0, "raman_active": true, "kinetic_energy": "Rb 89%"}, {"frequency_cm-1": 86, "symmetry": "A2", "relative_intensity": null, "raman_active": true, "kinetic_energy": "Rb 87%"}, {"frequency_cm-1": 88, "symmetry": "A1 (∥ c)", "relative_intensity": 0, "raman_active": true, "kinetic_energy": "Rb 89%"}, {"frequency_cm-1": 90, "symmetry": "B2 (∥ b)", "relative_intensity": 0, "raman_active": true, "kinetic_energy": "Rb 91%"}, {"frequency_cm-1": 90, "symmetry": "A2", "relative_intensity": null, "raman_active": true, "kinetic_energy": "Rb 88%"}, {"frequency_cm-1": 95, "symmetry": "B1 (∥ a)", "relative_intensity": 1, "raman_active": true, "kinetic_energy": "S 66%, Rb 28%"}, {"frequency_cm-1": 99, "symmetry": "A1 (∥ c)", "relative_intensity": 0, "raman_active": true, "kinetic_energy": "Rb 69%, S 22%"}, {"frequency_cm-1": 99, "symmetry": "A1 (∥ c)", "relative_intensity": 0, "raman_active": true, "kinetic_energy": "S 76%, Rb 17%"}, {"frequency_cm-1": 101, "symmetry": "B1 (∥ a)", "relative_intensity": 2, "raman_active": true, "kinetic_energy": "Rb 65%, S 27%"}, {"frequency_cm-1": 102, "symmetry": "B2 (∥ b)", "relative_intensity": 3, "raman_active": true, "kinetic_energy": "S 63%, Rb 34%"}, {"frequency_cm-1": 103, "symmetry": "B1 (∥ a)", "relative_intensity": 2, "raman_active": true, "kinetic_energy": "Rb 74%, S 19%"}, {"frequency_cm-1": 104, "symmetry": "A2", "relative_intensity": null, "raman_active": true, "kinetic_energy": "S 60%, Rb 30%"}, {"frequency_cm-1": 107, "symmetry": "A1 (∥ c)", "relative_intensity": 0, "raman_active": true, "kinetic_energy": "S 64%, Rb 25%"}, {"frequency_cm-1": 109, "symmetry": "A2", "relative_intensity": null, "raman_active": true, "kinetic_energy": "S 68%, Al 17%"}, {"frequency_cm-1": 110, "symmetry": "B2 (∥ b)", "relative_intensity": 9, "raman_active": true, "kinetic_energy": "S 50%, Rb 43%"}, {"frequency_cm-1": 114, "symmetry": "B1 (∥ a)", "relative_intensity": 2, "raman_active": true, "kinetic_energy": "S 59%, Rb 34%"}, {"frequency_cm-1": 116, "symmetry": "B1 (∥ a)", "relative_intensity": 0, "raman_active": true, "kinetic_energy": "S 49%, Rb 40%"}, {"frequency_cm-1": 118, "symmetry": "A1 (∥ c)", "relative_intensity": 7, "raman_active": true, "kinetic_energy": "S 60%, Rb 33%"}, {"frequency_cm-1": 121, "symmetry": "A2", "relative_intensity": null, "raman_active": true, "kinetic_energy": "S 67%, Al 24%"}, {"frequency_cm-1": 126, "symmetry": "B2 (∥ b)", "relative_intensity": 0, "raman_active": true, "kinetic_energy": "S 60%, Rb 25%, Al 15%"}, {"frequency_cm-1": 129, "symmetry": "B2 (∥ b)", "relative_intensity": 5, "raman_active": true, "kinetic_energy": "S 51%, Rb 33%, Al 16%"}, {"frequency_cm-1": 130, "symmetry": "A2", "relative_intensity": null, "raman_active": true, "kinetic_energy": "S 53%, Rb 34%"}, {"frequency_cm-1": 132, "symmetry": "A1 (∥ c)", "relative_intensity": 0, "raman_active": true, "kinetic_energy": "S 79%, Rb 16%"}, {"frequency_cm-1": 133, "symmetry": "B2 (∥ b)", "relative_intensity": 0, "raman_active": true, "kinetic_energy": "S 73%, Al 16%"}, {"frequency_cm-1": 134, "symmetry": "B1 (∥ a)", "relative_intensity": 2, "raman_active": true, "kinetic_energy": "S 76%, Rb 17%"}, {"frequency_cm-1": 135, "symmetry": "B1 (∥ a)", "relative_intensity": 0, "raman_active": true, "kinetic_energy": "S 64%, Rb 27%"}, {"frequency_cm-1": 136, "symmetry": "A2", "relative_intensity": null, "raman_active": true, "kinetic_energy": "S 71%, Rb 15%"}, {"frequency_cm-1": 136, "symmetry": "A1 (∥ c)", "relative_intensity": 9, "raman_active": true, "kinetic_energy": "S 57%, Rb 32%"}, {"frequency_cm-1": 140, "symmetry": "A2", "relative_intensity": null, "raman_active": true, "kinetic_energy": "S 87%"}, {"frequency_cm-1": 143, "symmetry": "B2 (∥ b)", "relative_intensity": 0, "raman_active": true, "kinetic_energy": "S 84%"}, {"frequency_cm-1": 158, "symmetry": "B1 (∥ a)", "relative_intensity": 0, "raman_active": true, "kinetic_energy": "S 85%"}, {"frequency_cm-1": 159, "symmetry": "A1 (∥ c)", "relative_intensity": 0, "raman_active": true, "kinetic_energy": "S 87%"}, {"frequency_cm-1": 160, "symmetry": "A2", "relative_intensity": null, "raman_active": true, "kinetic_energy": "S 88%"}, {"frequency_cm-1": 161, "symmetry": "B2 (∥ b)", "relative_intensity": 0, "raman_active": true, "kinetic_energy": "S 89%"}, {"frequency_cm-1": 164, "symmetry": "A1 (∥ c)", "relative_intensity": 0, "raman_active": true, "kinetic_energy": "S 77%, Al 17%"}, {"frequency_cm-1": 166, "symmetry": "A2", "relative_intensity": null, "raman_active": true, "kinetic_energy": "S 83%"}, {"frequency_cm-1": 167, "symmetry": "B2 (∥ b)", "relative_intensity": 0, "raman_active": true, "kinetic_energy": "S 82%"}, {"frequency_cm-1": 167, "symmetry": "B1 (∥ a)", "relative_intensity": 2, "raman_active": true, "kinetic_energy": "S 77%, Al 15%"}, {"frequency_cm-1": 179, "symmetry": "B2 (∥ b)", "relative_intensity": 1, "raman_active": true, "kinetic_energy": "S 86%"}, {"frequency_cm-1": 180, "symmetry": "B1 (∥ a)", "relative_intensity": 1, "raman_active": true, "kinetic_energy": "S 81%, Al 17%"}, {"frequency_cm-1": 180, "symmetry": "A2", "relative_intensity": null, "raman_active": true, "kinetic_energy": "S 85%"}, {"frequency_cm-1": 182, "symmetry": "A1 (∥ c)", "relative_intensity": 0, "raman_active": true, "kinetic_energy": "S 79%, Al 16%"}, {"frequency_cm-1": 184, "symmetry": "B2 (∥ b)", "relative_intensity": 0, "raman_active": true, "kinetic_energy": "S 69%, Al 25%"}, {"frequency_cm-1": 185, "symmetry": "A2", "relative_intensity": null, "raman_active": true, "kinetic_energy": "S 69%, Al 25%"}, {"frequency_cm-1": 195, "symmetry": "B1 (∥ a)", "relative_intensity": 7, "raman_active": true, "kinetic_energy": "S 86%"}, {"frequency_cm-1": 196, "symmetry": "A1 (∥ c)", "relative_intensity": 0, "raman_active": true, "kinetic_energy": "S 83%"}, {"frequency_cm-1": 201, "symmetry": "A2", "relative_intensity": null, "raman_active": true, "kinetic_energy": "S 67%, Al 32%"}, {"frequency_cm-1": 204, "symmetry": "B2 (∥ b)", "relative_intensity": 0, "raman_active": true, "kinetic_energy": "S 69%, Al 31%"}, {"frequency_cm-1": 211, "symmetry": "B1 (∥ a)", "relative_intensity": 0, "raman_active": true, "kinetic_energy": "S 67%, Al 30%"}, {"frequency_cm-1": 211, "symmetry": "A1 (∥ c)", "relative_intensity": 0, "raman_active": true, "kinetic_energy": "S 68%, Al 29%"}, {"frequency_cm-1": 222, "symmetry": "A1 (∥ c)", "relative_intensity": 2, "raman_active": true, "kinetic_energy": "S 81%, Al 18%"}, {"frequency_cm-1": 224, "symmetry": "B1 (∥ a)", "relative_intensity": 6, "raman_active": true, "kinetic_energy": "S 82%, Al 17%"}, {"frequency_cm-1": 225, "symmetry": "B2 (∥ b)", "relative_intensity": 0, "raman_active": true, "kinetic_energy": "S 89%"}, {"frequency_cm-1": 226, "symmetry": "A2", "relative_intensity": null, "raman_active": true, "kinetic_energy": "S 90%"}, {"frequency_cm-1": 243, "symmetry": "A1 (∥ c)", "relative_intensity": 0, "raman_active": true, "kinetic_energy": "S 70%, Al 29%"}, {"frequency_cm-1": 243, "symmetry": "B1 (∥ a)", "relative_intensity": 0, "raman_active": true, "kinetic_energy": "S 70%, Al 29%"}, {"frequency_cm-1": 249, "symmetry": "A2", "relative_intensity": null, "raman_active": true, "kinetic_energy": "S 72%, Al 27%"}, {"frequency_cm-1": 250, "symmetry": "B2 (∥ b)", "relative_intensity": 0, "raman_active": true, "kinetic_energy": "S 73%, Al 26%"}, {"frequency_cm-1": 315, "symmetry": "B2 (∥ b)", "relative_intensity": 0, "raman_active": true, "kinetic_energy": "S 86%"}, {"frequency_cm-1": 315, "symmetry": "A2", "relative_intensity": null, "raman_active": true, "kinetic_energy": "S 87%"}, {"frequency_cm-1": 323, "symmetry": "A1 (∥ c)", "relative_intensity": 0, "raman_active": true, "kinetic_energy": "S 64%, Al 36%", "motion": "stretches Al–S"}, {"frequency_cm-1": 323, "symmetry": "B1 (∥ a)", "relative_intensity": 11, "raman_active": true, "kinetic_energy": "S 64%, Al 36%", "motion": "stretches Al–S"}, {"frequency_cm-1": 332, "symmetry": "A2", "relative_intensity": null, "raman_active": true, "kinetic_energy": "S 59%, Al 41%", "motion": "stretches Al–S"}, {"frequency_cm-1": 333, "symmetry": "B2 (∥ b)", "relative_intensity": 0, "raman_active": true, "kinetic_energy": "S 60%, Al 40%", "motion": "stretches Al–S"}, {"frequency_cm-1": 339, "symmetry": "A1 (∥ c)", "relative_intensity": 0, "raman_active": true, "kinetic_energy": "S 85%", "motion": "stretches Al–S"}, {"frequency_cm-1": 341, "symmetry": "B1 (∥ a)", "relative_intensity": 10, "raman_active": true, "kinetic_energy": "S 83%, Al 17%", "motion": "stretches Al–S"}, {"frequency_cm-1": 346, "symmetry": "A1 (∥ c)", "relative_intensity": 0, "raman_active": true, "kinetic_energy": "S 72%, Al 28%", "motion": "stretches Al–S"}, {"frequency_cm-1": 347, "symmetry": "B1 (∥ a)", "relative_intensity": 5, "raman_active": true, "kinetic_energy": "S 74%, Al 26%", "motion": "stretches Al–S"}, {"frequency_cm-1": 363, "symmetry": "B2 (∥ b)", "relative_intensity": 0, "raman_active": true, "kinetic_energy": "S 93%", "motion": "stretches Al–S"}, {"frequency_cm-1": 363, "symmetry": "A2", "relative_intensity": null, "raman_active": true, "kinetic_energy": "S 93%", "motion": "stretches Al–S"}, {"frequency_cm-1": 394, "symmetry": "A1 (∥ c)", "relative_intensity": 2, "raman_active": true, "kinetic_energy": "S 61%, Al 38%", "motion": "stretches Al–S"}, {"frequency_cm-1": 395, "symmetry": "B1 (∥ a)", "relative_intensity": 66, "raman_active": true, "kinetic_energy": "S 62%, Al 38%", "motion": "stretches Al–S"}, {"frequency_cm-1": 403, "symmetry": "B2 (∥ b)", "relative_intensity": 0, "raman_active": true, "kinetic_energy": "Al 66%, S 34%", "motion": "stretches Al–S"}, {"frequency_cm-1": 409, "symmetry": "A2", "relative_intensity": null, "raman_active": true, "kinetic_energy": "Al 66%, S 34%", "motion": "stretches Al–S"}, {"frequency_cm-1": 436, "symmetry": "A1 (∥ c)", "relative_intensity": 0, "raman_active": true, "kinetic_energy": "Al 64%, S 36%", "motion": "stretches Al–S"}, {"frequency_cm-1": 439, "symmetry": "B1 (∥ a)", "relative_intensity": 2, "raman_active": true, "kinetic_energy": "Al 62%, S 38%", "motion": "stretches Al–S"}, {"frequency_cm-1": 442, "symmetry": "A2", "relative_intensity": null, "raman_active": true, "kinetic_energy": "Al 53%, S 47%", "motion": "stretches Al–S"}, {"frequency_cm-1": 444, "symmetry": "B1 (∥ a)", "relative_intensity": 0, "raman_active": true, "kinetic_energy": "Al 71%, S 28%", "motion": "stretches Al–S"}, {"frequency_cm-1": 446, "symmetry": "A1 (∥ c)", "relative_intensity": 0, "raman_active": true, "kinetic_energy": "Al 69%, S 31%", "motion": "stretches Al–S"}, {"frequency_cm-1": 447, "symmetry": "B2 (∥ b)", "relative_intensity": 2, "raman_active": true, "kinetic_energy": "Al 54%, S 46%", "motion": "stretches Al–S"}, {"frequency_cm-1": 466, "symmetry": "B2 (∥ b)", "relative_intensity": 35, "raman_active": true, "kinetic_energy": "Al 66%, S 33%", "motion": "stretches Al–S"}, {"frequency_cm-1": 470, "symmetry": "A2", "relative_intensity": null, "raman_active": true, "kinetic_energy": "Al 65%, S 35%", "motion": "stretches Al–S"}, {"frequency_cm-1": 472, "symmetry": "A1 (∥ c)", "relative_intensity": 100, "raman_active": true, "kinetic_energy": "Al 64%, S 36%", "motion": "stretches Al–S"}, {"frequency_cm-1": 476, "symmetry": "B1 (∥ a)", "relative_intensity": 0, "raman_active": true, "kinetic_energy": "Al 64%, S 36%", "motion": "stretches Al–S"}, {"frequency_cm-1": 478, "symmetry": "B2 (∥ b)", "relative_intensity": 9, "raman_active": true, "kinetic_energy": "Al 66%, S 34%", "motion": "stretches Al–S"}, {"frequency_cm-1": 481, "symmetry": "A2", "relative_intensity": null, "raman_active": true, "kinetic_energy": "Al 67%, S 33%", "motion": "stretches Al–S"}, {"frequency_cm-1": 491, "symmetry": "B2 (∥ b)", "relative_intensity": 2, "raman_active": true, "kinetic_energy": "Al 67%, S 33%", "motion": "stretches Al–S"}, {"frequency_cm-1": 494, "symmetry": "A1 (∥ c)", "relative_intensity": 3, "raman_active": true, "kinetic_energy": "Al 65%, S 35%", "motion": "stretches Al–S"}, {"frequency_cm-1": 496, "symmetry": "A2", "relative_intensity": null, "raman_active": true, "kinetic_energy": "Al 65%, S 35%", "motion": "stretches Al–S"}, {"frequency_cm-1": 510, "symmetry": "B1 (∥ a)", "relative_intensity": 0, "raman_active": true, "kinetic_energy": "Al 65%, S 35%", "motion": "stretches Al–S"}]}, "structure": {"cell": {"a": 11.454, "b": 11.455, "c": 9.58}, "sites": [["Rb", "4a", 0.0177, 0.1087, 0], ["Rb", "4a", 0.0533, 0.5779, 0.4778], ["Rb", "4a", 0.2428, 0.3895, 0.739], ["Rb", "4a", 0.2462, 0.0751, 0.6318], ["Al", "4a", 0.0403, 0.7809, 0.9467], ["Al", "4a", 0.2502, 0.7368, 0.7646], ["S", "4a", 0.0081, 0.7467, 0.1702], ["S", "4a", 0.0887, 0.6245, 0.8143], ["S", "4a", 0.102, 0.1177, 0.3364], ["S", "4a", 0.2088, 0.8894, 0.908], ["S", "4a", 0.2366, 0.2869, 0.0437]], "relaxed_in": "r²SCAN+rVV10", "starting_structure": "a calculated one from the Materials Project"}, "ground_state": {"method": "r²SCAN+rVV10", "program": "dft", "energy_above_hull_meV_per_atom": 0, "magnetic_order": "none"}, "notes_on_the_results": {"notes": ["The Born charges, as means over directions and each element's atoms, are 1.20 for Rb, 2.18 for Al and −1.83 for S. A line's dipole needn't follow from the mean Born charges, since their principal values run from 1.39 to 2.72 for Al and from −2.66 to −1.23 for S."]}, "run_times": {"this_property": ["r²SCAN+rVV10 finite-difference Γ-point phonons with their ground state (44 atoms, 8 k-points): 16 min on 16 vCPUs (Intel Xeon).", "r²SCAN DFPT permittivity and Born charges with their ground state (44 atoms, 8 k-points, further k-points of its own for the field's response): 70 s on 16 vCPUs (Intel Xeon).", "Together these used 4.6 vCPU-hours."]}}